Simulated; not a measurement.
{"formula": "Pa2Ni3ZnGe4", "space_group": "P-4m2", "property": "core-level shift in X-ray photoemission", "of": {"line": "Zn 2p", "reference": "zinc, in space group 194"}, "method": {"name": "r²SCAN without spin–orbit coupling, with a core electron lifted to the Fermi level on one atom in a supercell of 40 atoms, and the valence electrons relaxed (ΔSCF). Our own script subtracts the reference crystal's result", "program": "VASP 6.6.1", "known_error": "In our tests on 43 lines of metals it missed the measured shifts by 0.3 eV on average, and Pd's and Pt's in intermetallics were about 0.6 too high."}, "notes": ["The f states of Pa are treated as ordinary bands, without spin–orbit coupling or a correction for their correlation. If they lie at the Fermi level, both the hole's screening and the energy, which is counted from there, are less sure than usual.", "A positive shift is a higher binding energy than the reference's. The initial-state part is from the level's depth in the ground state, and the screening part is positive where the hole is screened less well than in the reference. Satellites, vibrations and surfaces are left out.", "The level's depth is from the crystal's own cell, and the screening part from two runs of the supercell with the same settings, with the hole and without. There the hole's atom is a species of its own, and the others may have softer PAW files.", "The reference was calculated at its measured structure.", "The remaining notes are on the crystal's structure and ground state.", "Few compounds of Pa have been made, so a missing competing phase is likelier than usual.", "DFT can miss strong correlation in the 5f bands of protactinium, so the real states at the Fermi level may be quite different."], "values": {"binding_energy_from_the_fermi_level_eV": 1022.0, "binding_energy_shift_eV": 0.2, "initial_state_part_eV": 0.31, "screening_part_eV": -0.11, "counted_from": "the Fermi level", "reference_counted_from": "the Fermi level"}, "structure": {"cell": {"a": 4.126, "c": 9.498}, "sites": [["Pa", "2g", 0, 0.5, 0.2531], ["Ni", "1a", 0, 0, 0], ["Ni", "2g", 0, 0.5, 0.6192], ["Zn", "1b", 0.5, 0.5, 0], ["Ge", "1c", 0.5, 0.5, 0.5], ["Ge", "1d", 0, 0, 0.5], ["Ge", "2g", 0, 0.5, 0.8605]], "relaxed_in": "r²SCAN", "starting_structure": "a calculated one from the Alexandria database"}, "ground_state": {"method": "r²SCAN", "program": "our DFT code", "energy_above_hull_meV_per_atom": 16, "magnetic_order": "none"}, "run_times": {"this_property": ["VASP, r²SCAN ground state with its core levels, 2 runs: 24 s (2 atoms, 8,750 k-points) and 8.1 min (10 atoms, 576 k-points) on 16 vCPUs (AMD EPYC).", "VASP, r²SCAN ΔSCF core-level binding energy from a ground state and a core-hole run, 2 runs: 4.3 min (36 atoms, 4×4×4 k-mesh) and 19 min (40 atoms, 36 k-points) on 16 vCPUs (AMD EPYC).", "Together these used 8.6 vCPU-hours.", "Its runs, timed or not, include those on its reference."]}}